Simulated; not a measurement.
{"material": "amorphous SiO₂/largely crystalline HfO₂ with an oxide layer of 75% Ba and 25% Eu", "family": "dipole layers between amorphous silica and largely crystalline hafnia", "design": {"dopant": "Eu", "codopant": "Ba", "share": 75}, "added_cations_1e14_per_cm2": {"Ba": 5.44, "Eu": 1.81}, "method": "Learned potentials made this structure. NEP89 quenched the two films, and PET-MAD relaxed them, and then, with every mass set to 25 u, melted the middle of the stack at 5000 K, held it at 3200 K for 4.5 ps, cooled it to 1400 K in 9 ps and then to 100 K, and relaxed it. r²SCAN in VASP at 420 eV (PAW, Γ point, dipole correction) then relaxed it for up to 12 steps, towards 0.12 eV/Å. Atoms tagged 0 stayed where the potentials put them, and those tagged 2 moved as one body. A threshold shift is the vacuum step of a blank, which is the same stack with a layer of HfO₂, less this stack's. The learned potential is poor for open 4f shells, so it melted Y in place of Eu, and only the DFT relaxation tells the two apart. There Eu is trivalent, with its 4f electrons held in the core, so their levels are left out of the gap. Our DFT code has no PAW file of Eu, Gd or Yb with 4f in the core, so VASP calculated these cells. The undoped ones are our DFT code's.", "check_against_measurements": "This method missed its check: for six elements, differences between mean shifts were 0.32 V off, where 0.25 was allowed and predicting no change gives 0.44. That supports a large change's direction, and not its size. The other quantities are unchecked. No measured shift was compared for Ba. No measured shift was compared for Eu.", "limits": "There is no silicon channel, gate metal or fixed charge, and the layer was put at the interface by hand. The potentials have no explicit long-range electrostatics. PET-MAD's energies favour large dipoles more than r²SCAN's do, so it probably exaggerates differences between layers. The slab's free faces can set its gap. The melt's height is fixed by an assumed volume for each oxide, which the added thickness mostly repeats.", "note": "This is one small glass. Its step scatters from glass to glass by 0.6 to 1.2 V, depending on the layer, so only the mean of many is a prediction. A state's shares are of its weight inside VASP's PAW spheres, and another division would give other shares.", "zero_of_the_shifts": "The blank only adds HfO₂ to HfO₂, which should shift nothing, yet its vacuum step lies 0.26 ± 0.05 V from that of the stack with no layer, for an unknown cause. So the zero of these shifts is unsure by about that much, and those from the blank were mostly more negative than the measured ones.", "threshold_shift_of_all_cells_V": {"mean": -1.198, "standard_error": 0.086, "cells": 127, "mean_from_the_stack_with_no_layer": -0.934}, "r2SCAN": {"vacuum_step_hafnia_less_silica_eV": -0.835, "slab_gap_eV": 4.273, "highest_filled_state_shares": {"O": 0.95, "Si": 0.0, "Hf": 0.0, "Ba": 0.02, "Eu": 0.02}, "lowest_empty_state_shares": {"O": 0.13, "Si": 0.0, "Hf": 0.87, "Ba": 0.0, "Eu": 0.0}, "threshold_shift_V": -0.267, "largest_force_left_eV_per_angstrom": 0.094, "dopants": {"Ba": {"effective_coordination_number": 5.68, "oxygen_bond_angstrom": 2.71, "share_of_its_oxygens_on_Si": 0.78, "share_of_its_oxygens_on_Hf": 0.33}, "Eu": {"effective_coordination_number": 5.67, "oxygen_bond_angstrom": 2.295, "share_of_its_oxygens_on_Si": 0.8, "share_of_its_oxygens_on_Hf": 0.3}}, "Si_O_Si_bridges": 39, "oxygens_on_one_Si": 18, "O_O_bonds": 0}, "structure_from_the_learned_potentials": {"cell_angstrom": [10.5, 10.5, 29.0], "elements": "O Si O Si O O Si Si O Si O Si O O O O Si O O O O Si Si O O O Si O O O O O Si O O O O Si O O O O Si O O Si Si Si O O O Si O O Si O O O O O O Si Si O O O O O Si Si Si Si O O O O O Hf O Hf O Hf O O O O Hf O O O Hf O O O Hf Hf O O O O O Hf O O O Hf O O O O O Hf Hf Hf Hf Hf Hf O O Hf O O O O Hf Hf O Hf O O Hf O Hf O O O O Hf Hf Hf O O O O O Ba O O Ba O Ba O Eu Ba Ba Ba O O O O Eu", "tags": "11000111100000111010100001100110101010001001010000001100100111111111110012121112111122121221121111122122122212211212212221221212222211112212121111111111111111111", "positions_angstrom": [[5.818, 0.62, 11.501], [6.929, 1.122, 10.432], [5.775, 4.204, 5.332], [0.482, 7.724, 5.975], [7.397, 4.171, 7.342], [2.783, 4.057, 9.819], [4.904, 6.986, 14.527], [6.799, 3.408, 15.947], [4.204, 2.376, 11.034], [7.151, 4.893, 5.895], [1.87, 5.605, 8.21], [2.647, 4.184, 8.221], [4.549, 8.046, 6.233], [10.038, 4.964, 7.206], [6.841, 2.453, 9.455], [8.296, 5.402, 11.512], [5.699, 7.054, 9.69], [0.224, 9.252, 5.43], [7.24, 7.821, 9.717], [6.677, 8.81, 7.346], [5.212, 7.163, 16.183], [1.114, 0.074, 5.883], [10.056, 5.0, 5.575], [2.691, 8.866, 8.136], [0.391, 0.531, 7.251], [2.583, 3.812, 12.483], [2.736, 3.062, 11.102], [0.072, 7.45, 7.55], [1.223, 1.496, 5.102], [10.252, 5.801, 9.756], [3.639, 0.641, 12.944], [8.544, 4.627, 5.071], [3.105, 8.979, 9.741], [0.797, 4.043, 5.095], [1.634, 1.934, 10.725], [3.434, 2.932, 5.386], [6.997, 10.388, 9.433], [5.918, 7.465, 6.864], [4.088, 4.281, 7.485], [10.306, 6.548, 5.093], [6.451, 7.28, 13.973], [8.363, 1.619, 7.436], [0.286, 5.98, 8.231], [8.03, 1.576, 11.551], [2.669, 10.062, 5.936], [8.764, 0.447, 12.562], [9.507, 0.617, 8.059], [7.537, 9.067, 8.691], [5.611, 6.534, 8.156], [2.092, 7.518, 5.923], [8.942, 9.605, 8.163], [4.738, 3.371, 6.289], [10.321, 0.907, 12.163], [9.872, 1.183, 9.534], [7.131, 2.637, 7.826], [1.788, 3.089, 7.348], [10.019, 3.411, 10.954], [5.706, 2.26, 7.059], [6.842, 6.506, 5.927], [0.202, 5.501, 12.407], [4.524, 8.132, 9.882], [0.032, 1.868, 10.838], [10.322, 6.256, 13.814], [5.73, 6.164, 11.006], [9.965, 5.515, 15.255], [2.053, 8.416, 10.778], [4.466, 5.499, 14.07], [3.581, 10.476, 10.208], [4.205, 0.788, 11.471], [9.785, 5.004, 11.118], [1.808, 2.898, 5.711], [3.081, 8.616, 6.571], [9.003, 0.006, 20.28], [1.982, 8.899, 23.925], [5.863, 5.087, 20.201], [5.482, 8.896, 23.921], [5.882, 7.76, 19.016], [0.26, 6.819, 19.868], [8.917, 7.813, 19.451], [3.733, 2.499, 23.487], [1.906, 0.554, 20.067], [3.883, 0.886, 19.624], [7.545, 0.204, 18.004], [2.0, 4.753, 16.505], [3.735, 3.969, 22.096], [7.235, 3.967, 22.106], [5.007, 4.062, 18.751], [1.991, 6.456, 23.87], [1.424, 8.21, 19.296], [0.232, 3.972, 22.109], [7.232, 2.494, 23.492], [10.424, 0.153, 18.086], [0.376, 2.978, 18.488], [8.982, 6.455, 23.877], [4.276, 7.539, 17.9], [10.495, 1.316, 19.77], [5.514, 10.436, 20.313], [7.694, 5.622, 17.979], [1.65, 5.273, 20.23], [1.986, 3.647, 23.917], [7.237, 1.242, 21.906], [1.03, 6.55, 16.31], [3.741, 6.497, 21.911], [0.225, 1.246, 21.911], [7.236, 4.543, 14.882], [5.485, 5.086, 22.394], [0.23, 9.217, 22.112], [7.236, 6.495, 21.915], [3.714, 5.666, 18.424], [3.731, 9.217, 22.105], [8.981, 3.646, 23.925], [9.038, 4.156, 18.513], [1.909, 4.363, 18.479], [3.734, 7.748, 23.498], [1.674, 9.53, 17.577], [0.232, 7.75, 23.505], [8.983, 5.087, 22.401], [3.664, 9.825, 18.276], [5.484, 1.203, 23.857], [7.233, 7.747, 23.501], [3.732, 1.242, 21.906], [5.604, 2.21, 19.279], [7.235, 9.214, 22.107], [5.484, 6.453, 23.871], [8.88, 9.192, 17.966], [0.231, 2.499, 23.495], [8.674, 2.531, 19.677], [5.484, 10.331, 22.388], [0.235, 6.498, 21.92], [8.981, 8.898, 23.929], [1.981, 10.334, 22.394], [5.48, 3.645, 23.918], [7.251, 6.569, 19.746], [6.089, 2.205, 15.133], [8.122, 3.131, 16.933], [9.002, 5.276, 20.253], [1.981, 1.207, 23.862], [8.981, 10.334, 22.395], [7.208, 1.048, 19.738], [1.986, 5.088, 22.395], [5.578, 3.988, 16.897], [8.979, 1.204, 23.868], [0.132, 5.647, 18.106], [1.216, 6.973, 14.276], [2.568, 7.815, 16.757], [6.276, 10.152, 15.056], [3.983, 8.147, 13.933], [1.72, 0.211, 15.996], [3.517, 3.236, 14.861], [8.564, 0.7, 14.122], [2.961, 6.351, 11.964], [9.067, 7.226, 13.666], [7.585, 7.466, 12.089], [10.13, 1.719, 15.844], [6.368, 3.924, 12.472], [1.838, 9.554, 13.563], [8.304, 9.5, 12.071], [0.023, 8.259, 16.926], [7.867, 8.535, 16.455], [3.261, 2.894, 18.846], [7.816, 6.536, 15.652]]}, "structure_after_r2SCAN": {"cell_angstrom": [10.5, 10.5, 29.0], "elements": "O Si O Si O O Si Si O Si O Si O O O O Si O O O O Si Si O O O Si O O O O O Si O O O O Si O O O O Si O O Si Si Si O O O Si O O Si O O O O O O Si Si O O O O O Si Si Si Si O O O O O Hf O Hf O Hf O O O O Hf O O O Hf O O O Hf Hf O O O O O Hf O O O Hf O O O O O Hf Hf Hf Hf Hf Hf O O Hf O O O O Hf Hf O Hf O O Hf O Hf O O O O Hf Hf Hf O O O O O Ba O O Ba O Ba O Eu Ba Ba Ba O O O O Eu", "tags": "11000111100000111010100001100110101010001001010000001100100111111111110012121112111122121221121111122122122212211212212221221212222211112212121111111111111111111", "positions_angstrom": [[5.823, 0.589, 11.487], [6.936, 1.099, 10.422], [5.775, 4.204, 5.332], [0.482, 7.724, 5.975], [7.397, 4.171, 7.342], [2.796, 4.05, 9.814], [4.891, 6.929, 14.391], [6.881, 3.292, 15.663], [4.202, 2.343, 10.992], [7.151, 4.893, 5.895], [1.87, 5.605, 8.21], [2.647, 4.184, 8.221], [4.549, 8.046, 6.233], [10.038, 4.964, 7.206], [6.857, 2.451, 9.456], [8.28, 5.344, 11.427], [5.678, 7.047, 9.677], [0.224, 9.252, 5.43], [7.218, 7.814, 9.684], [6.677, 8.81, 7.346], [5.171, 7.122, 16.041], [1.114, 0.074, 5.883], [10.056, 5.0, 5.575], [2.691, 8.866, 8.136], [0.391, 0.531, 7.251], [2.507, 3.716, 12.451], [2.725, 3.008, 11.061], [0.072, 7.45, 7.55], [1.223, 1.496, 5.102], [10.23, 5.818, 9.728], [3.607, 0.66, 12.92], [8.544, 4.627, 5.071], [3.09, 8.959, 9.737], [0.797, 4.043, 5.095], [1.646, 1.889, 10.613], [3.434, 2.932, 5.386], [6.955, 10.396, 9.382], [5.918, 7.465, 6.864], [4.088, 4.281, 7.485], [10.306, 6.548, 5.093], [6.441, 7.269, 13.881], [8.363, 1.619, 7.436], [0.286, 5.98, 8.231], [8.04, 1.539, 11.54], [2.669, 10.062, 5.936], [8.811, 0.391, 12.497], [9.507, 0.617, 8.059], [7.537, 9.067, 8.691], [5.611, 6.534, 8.156], [2.092, 7.518, 5.923], [8.942, 9.605, 8.163], [4.738, 3.371, 6.289], [10.354, 0.981, 12.178], [9.86, 1.123, 9.544], [7.131, 2.637, 7.826], [1.788, 3.089, 7.348], [10.03, 3.387, 10.822], [5.706, 2.26, 7.059], [6.842, 6.506, 5.927], [0.212, 5.418, 12.303], [4.51, 8.122, 9.87], [0.052, 1.854, 10.793], [10.356, 6.191, 13.689], [5.697, 6.12, 10.954], [10.029, 5.428, 15.106], [2.021, 8.385, 10.753], [4.514, 5.42, 13.945], [3.577, 10.444, 10.211], [4.212, 0.762, 11.461], [9.766, 4.96, 11.039], [1.808, 2.898, 5.711], [3.081, 8.616, 6.571], [9.011, -0.096, 19.917], [1.996, 8.791, 23.569], [5.892, 4.985, 19.877], [5.496, 8.789, 23.564], [5.889, 7.649, 18.765], [0.306, 6.729, 19.552], [8.967, 7.709, 19.195], [3.747, 2.392, 23.131], [1.914, 0.457, 19.649], [3.914, 0.841, 19.304], [7.544, 0.127, 17.692], [2.047, 4.699, 16.24], [3.749, 3.861, 21.74], [7.248, 3.86, 21.749], [5.041, 4.0, 18.418], [2.005, 6.348, 23.513], [1.599, 8.03, 19.016], [0.246, 3.864, 21.752], [7.246, 2.387, 23.135], [10.442, 0.12, 17.765], [0.412, 2.894, 18.196], [8.996, 6.347, 23.52], [4.217, 7.492, 17.745], [10.5, 1.248, 19.436], [5.535, 10.379, 19.977], [7.726, 5.497, 17.72], [1.666, 5.157, 19.928], [2.0, 3.54, 23.56], [7.25, 1.135, 21.549], [1.102, 6.512, 16.117], [3.755, 6.39, 21.554], [0.239, 1.138, 21.554], [7.364, 4.373, 14.563], [5.499, 4.979, 22.037], [0.244, 9.11, 21.755], [7.249, 6.388, 21.558], [3.718, 5.567, 18.165], [3.745, 9.109, 21.748], [8.994, 3.539, 23.568], [9.094, 4.054, 18.224], [1.954, 4.27, 18.184], [3.748, 7.641, 23.141], [1.717, 9.509, 17.352], [0.246, 7.643, 23.148], [8.996, 4.98, 22.044], [3.732, 9.756, 17.998], [5.498, 1.096, 23.501], [7.246, 7.64, 23.145], [3.745, 1.135, 21.549], [5.628, 2.145, 18.934], [7.248, 9.107, 21.75], [5.498, 6.345, 23.514], [8.94, 9.15, 17.766], [0.245, 2.392, 23.139], [8.701, 2.434, 19.362], [5.497, 10.223, 22.032], [0.248, 6.39, 21.563], [8.994, 8.791, 23.573], [1.995, 10.227, 22.037], [5.494, 3.538, 23.561], [7.286, 6.478, 19.44], [6.112, 2.091, 14.916], [8.203, 3.026, 16.647], [9.034, 5.166, 19.94], [1.995, 1.1, 23.505], [8.995, 10.227, 22.038], [7.208, 0.986, 19.404], [1.999, 4.98, 22.038], [5.684, 3.953, 16.601], [8.992, 1.097, 23.512], [0.178, 5.558, 17.83], [1.248, 6.925, 14.108], [2.605, 7.81, 16.491], [6.294, 10.056, 15.175], [3.954, 8.044, 13.733], [1.825, 0.194, 15.801], [3.586, 3.068, 14.719], [8.594, 0.51, 14.068], [2.966, 6.264, 11.889], [9.118, 7.184, 13.563], [7.601, 7.464, 12.019], [10.267, 1.754, 15.504], [6.323, 3.892, 12.28], [1.833, 9.47, 13.398], [8.486, 9.479, 11.839], [0.085, 8.21, 16.763], [7.922, 8.42, 16.323], [3.301, 2.797, 18.477], [7.823, 6.403, 15.51]]}, "run_times": ["melt and quench of 2 cells with the learned potential PET-MAD, 64 runs (161 atoms): 1,944 to 5,264 s each on 4 vCPUs (AMD EPYC, Intel Xeon).", "r²SCAN relaxation in VASP, 128 runs (161 atoms): 1,142 to 6,429 s each on 16 vCPUs (AMD EPYC, Intel Xeon).", "HSE06 single point in VASP, 4 runs (161 atoms): 1,401 to 2,580 s each on 16 vCPUs (AMD EPYC)."]}